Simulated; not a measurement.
{"formula": "BaB6", "space_group": "Pm-3m", "property": "the elastic constants, and the bulk, shear and Young's moduli", "method": {"name": "small strains, starting from the crystal as relaxed in SCAN", "program": "VASP 6.6.1", "run_in": "SCAN", "as_run": ["VASP strained the relaxed crystal, in SCAN."], "in_general": "The cell is strained slightly along each independent direction, its atoms are relaxed, and the elastic constants are read from the stresses, in the ground state's own method and magnetic order. The moduli are Hill's means for a dense polycrystal at 0 K. They say how a perfect crystal gives at first, and nothing of when it yields or breaks. Our DFT code, VASP or ABINIT gives the forces and stresses, and our own scripts fit the constants to them. Outside our DFT code they also relax the atoms, and they correct VASP's stress for its cutoff."}, "notes": ["VASP strained the relaxed crystal, in SCAN."], "structure": {"cell": {"a": 4.257}, "sites": [["Ba", "1a", 0, 0, 0], ["B", "6f", 0.2054, 0.5, 0.5]], "relaxed_in": "SCAN", "starting_structure": "a measured one from the Crystallography Open Database"}, "values": {"bulk_modulus_in_GPa": 154, "shear_modulus_in_GPa": 141, "Young's_modulus_in_GPa": 325}, "notes_on_the_results": {"notes": ["Elastic constants in GPa (atoms relaxed under strains of about 1%): C₁₁ = 406, C₁₂ = 27.6, C₄₄ = 116.", "A polycrystal, by Hill's mean: bulk modulus 154 GPa, shear modulus 141 GPa, Young's modulus 325 GPa, Poisson's ratio 0.15."]}, "run_times": {"this_calculation": ["The learned potential PET-OMat, finite-difference Hessian to precondition DFT's relaxation, 2 runs (7 atoms): 9 to 10 s each on 4 vCPUs (Intel Xeon).", "VASP, SCAN relaxation in a fixed cell for the elastic constants, 2 runs (7 atoms, 16×16×16 k-mesh, 3 steps): 3.2 to 5.6 min each on 16 vCPUs (AMD EPYC).", "Together these used 2.4 vCPU-hours."]}}